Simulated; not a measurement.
{"formula": "Sr3Rh7Cu2", "space_group": "R-3m", "property": "magnetic moments under pressure", "method": {"name": "r²SCAN, from cells of slightly less and more volume with the shape and atoms relaxed, at 0 K", "program": "dft", "known_error": "In our tests of r²SCAN on three strongly magnetic metals, the net moment's fall with pressure was within 12% of the measured one in two of them, but three times too small in YFe₂, and in 29 crystals whose d ln m/d ln V was 1 or more, another meta-GGA found no magnetic order in half, and typically differed by a factor of two in the rest."}, "caution": "The crystal's structure or ground state is in some doubt; see the notes after the results.", "values": {"log_moment_slope_with_log_volume": 3.78, "hydrostatic_bulk_modulus_GPa": 125}, "structure": {"cell": {"a": 5.363, "c": 25.723}, "sites": [["Sr", "3a", 0, 0, 0], ["Sr", "6c", 0, 0, 0.1401], ["Rh", "3b", 0, 0, 0.5], ["Rh", "18h", 0.1658, 0.8342, 0.2536], ["Cu", "6c", 0, 0, 0.3338]], "relaxed_in": "r²SCAN", "starting_structure": "a calculated one from the Alexandria database"}, "ground_state": {"method": "r²SCAN", "program": "dft", "energy_above_hull_meV_per_atom": 9, "magnetic_order": "antiferromagnetic", "kind_of_order_is_decided_in_this_method": false}, "notes_on_the_results": {"notes": ["With 2% less and more volume (steps of 0.02 in ln V), and the shape and atoms relaxed, in the same magnetic order, the pressure changes by +2.63 and −2.38 GPa, which is a bulk modulus of 125 GPa. Each 1% of volume changes a by 0.31% and c by 0.37%.", "The integral of the spin density's size, which is 0.21 μB per atom, changes by −7.70% when squeezed and by +7.41% when stretched, so d ln m/d ln V is 3.78.", "The remaining notes are on the crystal's structure and ground state.", "The magnetic order is undecided, since the lowest states are too close to rank with confidence. DFT often gives a metal weak moments that the real one lacks, so this one's may not be real.", "The ground state leaves out spin–orbit coupling, which is strong on Rh, and can change or remove the moments, and with them the order and any gap."]}, "run_times": {"this_property": ["r²SCAN relaxation in a fixed cell, 5 runs (12 atoms, 500 k-points, spin-polarised): from 24 s (1 step) to 55 s (4 steps) on 16 vCPUs, summing to 2.9 min."]}}